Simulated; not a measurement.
{"formula": "LaMnFeO5", "space_group": "Pbam", "property": "band gap", "method": {"name": "HSE06, without phonons or spin–orbit coupling", "program": "dft", "known_error": "In our tests on 44 magnetic insulators of 3d metals, HSE06 missed the measured gap, mostly an edge of absorption, by 0.7 eV on average, and was usually too wide."}, "notes": ["The least direct gap is taken within one spin.", "HSE06's band edges were sought on its k-mesh, at points where the ground state's bands lie at or near their edges, and where its own levels pointed to a narrower gap. So a place that symmetry doesn't fix is usually taken from those bands, and is only rough.", "Coordinates of k are in the reciprocal axes of the conventional cell.", "The remaining notes are on the crystal's structure and ground state.", "r²SCAN+U can choose the wrong magnetic order, or give one to a crystal that really has none."], "values": {"band_gap_eV": 2.24, "gap_type": "between opposite spins", "valence_top_at": "zone-boundary point k = (0, 0, 0.5)", "conduction_bottom_at": "near k = (0.45, 0.01, 0.5)", "least_direct_gap_eV": 3.05, "least_direct_gap_at": "near k = (0.33, 0, 0)", "sizes_of_the_largest_moments_within_atomic_spheres_μB": {"Fe": 3.92, "Mn": 2.59, "O": 0.24}}, "structure": {"cell": {"a": 7.67, "b": 8.749, "c": 5.745}, "sites": [["La", "4g", 0.1413, 0.3289, 0], ["Mn", "4e", 0, 0, 0.2548], ["Fe", "4h", 0.1132, 0.6426, 0.5], ["O", "4f", 0, 0.5, 0.2756], ["O", "4g", 0.1511, 0.0508, 0], ["O", "4h", 0.1519, 0.0623, 0.5], ["O", "8i", 0.0936, 0.7982, 0.2522]], "relaxed_in": "r²SCAN+U (U = 1.7 eV on Mn and 2.5 eV on Fe)", "starting_structure": "a guess, made by putting other elements into another crystal's structure, and relaxing or resizing it with learned potentials"}, "ground_state": {"method": "r²SCAN+U", "program": "dft", "energy_above_hull_meV_per_atom": 0, "band_gap_eV": 1.23, "magnetic_order": "ferrimagnetic"}, "notes_on_the_results": {"notes": ["The valence top is in the majority spin, and the conduction bottom in the other."]}, "run_times": {"this_property": ["HSE06 single point with band energies (32 atoms, 24 k-points, bands at 6 k-points, spin-polarised): 2.1 min on 16 vCPUs (AMD EPYC)."]}}